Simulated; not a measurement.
{"formula": "Sr(BrO3)2", "space_group": "Cc", "property": "effective masses", "method": {"name": "r²SCAN without spin–orbit coupling or phonons, as the bare bands' conductivity masses, averaged over each edge's carriers at 300 K", "program": "The DFT code and BoltzTraP2 26.3.1"}, "notes": ["A carrier's mass is the harmonic mean over directions.", "The distance to the next band is the least at one k-point, among the states within 0.1 eV of the edge.", "Coordinates of k are in the reciprocal axes of the conventional cell.", "The remaining notes are on the crystal's structure and ground state.", "The gap in r²SCAN is typically 20 to 30% too narrow, by our tests."], "caution": "Some of these results are doubtful; see the notes after them.", "values": {"electron_mass_mₑ": 4.9, "electron_masses_by_direction_mₑ": {"at 2° from [101]": 2.7, "along b": 7.6, "at 3° from [10−1]": 8.4}, "electron_density_of_states_mass_mₑ": 8.4, "effective_density_of_conduction_states_at_300_K_per_cm3": 6.1e+20, "conduction_bottom_at": "near k = (0.49, 0, −0.34)", "distance_to_the_next_conduction_band_eV": 0.01, "hole_mass_mₑ": 8.1, "hole_masses_by_direction_mₑ": {"along b": 5.1, "at 5° from the normal to the ab plane": 9.2, "at 5° from a": 15}, "hole_density_of_states_mass_mₑ": 8.9, "effective_density_of_valence_states_at_300_K_per_cm3": 6.7e+20, "valence_top_at": "near k = (0.19, 0, −0.19)", "distance_to_the_next_valence_band_eV": 0.0}, "structure": {"cell": {"a": 7.591, "b": 11.775, "c": 7.435, "beta": 120.22}, "sites": [["Sr", "4a", 0, 0.1243, 0], ["Br", "4a", 0.0321, 0.4371, 0.9703], ["Br", "4a", 0.0914, 0.1855, 0.5447], ["O", "4a", 0.0297, 0.0815, 0.3709], ["O", "4a", 0.148, 0.1139, 0.7583], ["O", "4a", 0.1669, 0.4684, 0.4272], ["O", "4a", 0.1986, 0.3335, 0.1037], ["O", "4a", 0.3176, 0.2255, 0.5869], ["O", "4a", 0.3896, 0.1243, 0.2404]], "relaxed_in": "r²SCAN", "starting_structure": "a calculated one from the Materials Project"}, "ground_state": {"method": "r²SCAN", "program": "dft", "energy_above_hull_meV_per_atom": 98, "magnetic_order": "none"}, "notes_on_the_results": {"on_the_method": {"known_error": "We have no test on bands as narrow as its electrons' and holes', whose masses depend strongly on the functional, and whose real carriers often hop as small polarons."}}, "run_times": {"this_property": ["r²SCAN single point with band energies, 5 runs (18 atoms, 36 k-points): from 14 s (bands at 176 k-points) to 45 s (bands at 320 k-points) on 16 vCPUs (AMD EPYC), summing to 2.1 min.", "r²SCAN single point with band energies (18 atoms, 36 k-points, bands at 2 k-points): 14 s on 4 vCPUs (AMD EPYC).", "BoltzTraP2, band interpolation and Boltzmann transport (18 atoms, 11 bands, 494 irreducible k-points): 8 s on 4 vCPUs (AMD EPYC).", "Together these used 35 vCPU-minutes."]}}